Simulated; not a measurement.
{"material": "amorphous SiO₂/largely crystalline HfO₂ with an oxide layer of 50% Po and 50% Ta", "family": "dipole layers between amorphous silica and largely crystalline hafnia", "design": {"dopant": "Po", "codopant": "Ta", "share": 50}, "added_cations_1e14_per_cm2": {"Po": 3.63, "Ta": 3.63}, "method": "Learned potentials made this structure. NEP89 quenched the two films, and PET-MAD relaxed them, and then, with every mass set to 25 u, melted the middle of the stack at 5000 K, held it at 3200 K for 4.5 ps, cooled it to 1400 K in 9 ps and then to 100 K, and relaxed it. r²SCAN at 500 eV (PAW, Γ point, dipole correction) then relaxed it for up to 12 steps, towards 0.12 eV/Å. Atoms tagged 0 stayed where the potentials put them, and those tagged 2 moved as one body. The undoped stacks' and crystalline oxides' values were calculated beforehand in the DFT code, with the same PAW files. A threshold shift is the vacuum step of a blank, which is the same stack with a layer of HfO₂, less this stack's.", "check_against_measurements": "This method missed its check: for six elements, differences between mean shifts were 0.32 V off, where 0.25 was allowed and predicting no change gives 0.44. That supports a large change's direction, and not its size. The other quantities are unchecked. No measured shift was compared for Po.", "limits": "There is no silicon channel, gate metal or fixed charge, and the layer was put at the interface by hand. The potentials have no explicit long-range electrostatics. PET-MAD's energies favour large dipoles more than r²SCAN's do, so it probably exaggerates differences between layers. The slab's free faces can set its gap. The melt's height is fixed by an assumed volume for each oxide, which the added thickness mostly repeats.", "note": "This is one small glass. Its step scatters from glass to glass by 0.6 to 1.2 V, depending on the layer, so only the mean of many is a prediction. A state's shares are as the DFT code divides it among the atoms, and another division would give other shares.", "zero_of_the_shifts": "The blank only adds HfO₂ to HfO₂, which should shift nothing, yet its vacuum step lies 0.26 ± 0.05 V from that of the stack with no layer, for an unknown cause. So the zero of these shifts is unsure by about that much, and those from the blank were mostly more negative than the measured ones.", "threshold_shift_of_all_cells_V": {"mean": -0.796, "standard_error": 0.076, "cells": 125, "mean_from_the_stack_with_no_layer": -0.512}, "r2SCAN": {"vacuum_step_hafnia_less_silica_eV": -0.572, "slab_gap_eV": 3.352, "highest_filled_state_shares": {"Si": 0.0, "O": 0.96, "Hf": 0.04, "Po": 0.0, "Ta": 0.0}, "lowest_empty_state_shares": {"Si": 0.03, "O": 0.44, "Hf": 0.02, "Po": 0.46, "Ta": 0.06}, "threshold_shift_V": -1.269, "largest_force_left_eV_per_angstrom": 0.235, "dopants": {"Po": {"effective_coordination_number": 3.8, "oxygen_bond_angstrom": 2.085, "share_of_its_oxygens_on_Si": 0.29, "share_of_its_oxygens_on_Hf": 0.41}, "Ta": {"effective_coordination_number": 5.19, "oxygen_bond_angstrom": 1.968, "share_of_its_oxygens_on_Si": 0.1, "share_of_its_oxygens_on_Hf": 0.67}}, "Si_O_Si_bridges": 44, "oxygens_on_one_Si": 8, "O_O_bonds": 0}, "structure_from_the_learned_potentials": {"cell_angstrom": [10.5, 10.5, 30.0], "elements": "Si O O O O Si Si O O O Si O Si O O Si Si O Si Si O O O O O O O Si O O Si O O O O O O O Si O Si Si O O Si O Si O O O O Si O O O O Si O O O Si O O Si O O Si O O Si Si Si O O O O Hf O O Hf Hf O O O O O Hf O O O O O Hf O O O Hf O O O O O O Hf O O Hf Hf Hf O O O O O Hf O O Hf Hf Hf O O Hf O O Hf O O O O Hf Hf O O Hf O Hf O Hf Hf O Hf Hf O O O O O O O Po O O O O O O Ta O Ta Ta O Po O Po O Po Ta O O", "tags": "11111010010010001101010101001101001111001001101010010010000111100101101111211121121112111212112221221111212212122111111222222121212211222212222211111111111111111111111111", "positions_angstrom": [[6.846, 3.414, 11.698], [8.117, 9.896, 12.659], [1.832, 8.026, 11.086], [7.325, 7.404, 12.965], [7.128, 4.382, 12.963], [1.683, 9.349, 6.103], [9.162, 6.882, 9.789], [3.358, 4.165, 8.699], [4.925, 0.256, 5.861], [8.49, 8.101, 10.633], [9.61, 0.079, 6.287], [5.833, 0.377, 8.327], [3.81, 2.455, 11.74], [0.012, 7.313, 8.979], [5.95, 8.423, 5.531], [5.747, 9.278, 8.597], [8.393, 2.903, 10.027], [2.982, 3.7, 12.333], [7.364, 8.308, 6.375], [4.515, 0.351, 13.835], [2.105, 6.207, 7.946], [0.472, 4.322, 12.474], [8.967, 1.576, 6.109], [7.258, 4.093, 10.247], [4.511, 8.769, 7.652], [5.66, 9.002, 10.179], [7.072, 8.589, 7.959], [4.584, 9.181, 6.058], [9.892, 8.039, 12.93], [3.412, 10.009, 11.038], [1.116, 0.447, 8.408], [3.63, 1.386, 12.94], [8.209, 4.13, 6.8], [3.106, 8.949, 5.38], [4.596, 7.332, 15.452], [2.485, 6.129, 12.749], [7.916, 2.17, 11.439], [5.446, 10.087, 12.697], [8.014, 2.541, 7.032], [8.266, 6.064, 8.7], [8.442, 8.359, 12.25], [0.682, 6.831, 7.575], [0.907, 7.991, 6.496], [1.082, 10.068, 12.517], [4.771, 9.266, 11.5], [1.533, 2.036, 8.393], [0.349, 9.152, 13.659], [8.243, 2.182, 8.603], [1.422, 5.045, 10.175], [2.145, 10.183, 7.415], [6.48, 2.259, 6.624], [1.833, 9.656, 11.147], [10.131, 0.107, 7.845], [10.202, 5.732, 6.919], [5.344, 2.91, 11.724], [7.892, 6.78, 6.206], [8.597, 5.654, 7.15], [3.987, 2.076, 7.433], [8.492, 9.428, 5.968], [9.548, 5.844, 10.962], [1.935, 4.634, 13.085], [3.644, 6.324, 10.238], [9.932, 3.364, 10.173], [5.31, 1.259, 7.065], [0.48, 10.253, 5.409], [3.393, 2.102, 10.201], [3.064, 2.584, 8.631], [1.12, 10.369, 9.908], [4.322, 7.831, 12.15], [2.675, 5.5, 9.266], [3.026, 7.047, 11.56], [0.082, 4.62, 10.943], [1.401, 8.298, 14.516], [0.186, 7.829, 20.781], [2.068, 9.236, 22.806], [0.383, 2.598, 20.657], [8.925, 6.771, 20.455], [9.024, 5.277, 19.123], [9.067, 9.236, 22.805], [3.747, 9.161, 19.301], [2.091, 6.612, 20.509], [3.819, 8.91, 24.619], [6.851, 5.88, 15.483], [0.078, 4.506, 17.162], [9.242, 8.093, 18.794], [2.064, 1.263, 22.605], [3.726, 3.786, 18.416], [0.354, 5.331, 20.944], [3.824, 5.378, 20.985], [5.567, 3.984, 22.805], [2.132, 5.104, 19.05], [9.068, 3.988, 22.808], [5.42, 6.561, 20.454], [5.761, 5.123, 18.883], [3.817, 1.217, 24.559], [0.316, 6.469, 24.569], [3.819, 10.349, 23.088], [7.46, 2.663, 20.786], [7.318, 6.468, 24.564], [2.069, 3.988, 22.803], [7.13, 7.883, 20.166], [7.362, 0.157, 20.997], [3.84, 0.144, 20.972], [5.672, 1.245, 20.481], [0.32, 3.658, 24.618], [3.8, 7.896, 20.872], [5.567, 7.764, 24.195], [0.317, 10.351, 23.089], [7.417, 3.933, 19.252], [7.316, 3.658, 24.62], [0.33, 0.023, 20.849], [0.317, 8.912, 24.618], [9.065, 1.264, 22.608], [0.558, 9.871, 17.492], [6.098, 1.851, 16.775], [6.058, 2.318, 18.786], [9.002, 10.453, 19.065], [9.078, 1.426, 20.461], [0.316, 4.118, 19.261], [9.067, 7.764, 24.195], [9.069, 6.515, 22.611], [3.819, 6.468, 24.567], [5.567, 2.512, 24.194], [5.565, 1.263, 22.608], [0.317, 1.218, 24.561], [2.217, 1.612, 20.524], [7.316, 8.909, 24.619], [1.898, 8.156, 19.13], [5.565, 6.511, 22.611], [3.509, 9.801, 14.511], [9.068, 2.513, 24.194], [2.067, 7.765, 24.199], [0.116, 1.863, 16.359], [7.254, 5.397, 20.967], [0.318, 5.103, 23.096], [5.568, 9.234, 22.803], [3.818, 5.102, 23.093], [7.318, 1.217, 24.566], [5.54, 6.363, 17.085], [7.318, 5.1, 23.093], [2.066, 6.515, 22.614], [2.068, 2.513, 24.191], [7.319, 10.351, 23.092], [3.817, 3.659, 24.619], [7.1, 0.164, 17.194], [2.294, 0.241, 19.058], [2.027, 6.824, 16.503], [3.903, 2.639, 20.244], [4.715, 7.429, 18.62], [9.451, 4.209, 14.975], [1.863, 0.949, 17.071], [9.181, 2.767, 18.695], [8.079, 1.765, 15.274], [4.121, 2.205, 17.14], [1.837, 2.657, 18.477], [6.998, 7.988, 17.367], [1.802, 4.585, 14.696], [7.399, 9.242, 18.637], [4.221, 4.926, 16.886], [3.011, 8.288, 15.698], [9.199, 3.072, 16.361], [9.984, 10.09, 14.683], [0.429, 5.817, 15.636], [7.354, 3.504, 17.012], [7.936, 10.298, 14.773], [3.376, 9.342, 17.161], [6.064, 6.006, 13.707], [0.224, 9.235, 19.318], [5.63, 10.044, 19.197], [5.561, 1.007, 14.879]]}, "structure_after_r2SCAN": {"cell_angstrom": [10.5, 10.5, 30.0], "elements": "Si O O O O Si Si O O O Si O Si O O Si Si O Si Si O O O O O O O Si O O Si O O O O O O O Si O Si Si O O Si O Si O O O O Si O O O O Si O O O Si O O Si O O Si O O Si Si Si O O O O Hf O O Hf Hf O O O O O Hf O O O O O Hf O O O Hf O O O O O O Hf O O Hf Hf Hf O O O O O Hf O O Hf Hf Hf O O Hf O O Hf O O O O Hf Hf O O Hf O Hf O Hf Hf O Hf Hf O O O O O O O Po O O O O O O Ta O Ta Ta O Po O Po O Po Ta O O", "tags": "11111010010010001101010101001101001111001001101010010010000111100101101111211121121112111212112221221111212212122111111222222121212211222212222211111111111111111111111111", "positions_angstrom": [[6.912, 3.249, 11.715], [8.164, 9.817, 12.718], [1.836, 8.018, 11.03], [7.301, 7.306, 12.792], [6.988, 4.18, 13.02], [1.683, 9.349, 6.103], [9.185, 6.847, 9.803], [3.358, 4.165, 8.699], [4.925, 0.256, 5.861], [8.558, 8.094, 10.625], [9.61, 0.079, 6.287], [5.833, 0.377, 8.327], [3.917, 2.389, 11.683], [0.012, 7.313, 8.979], [5.95, 8.423, 5.531], [5.747, 9.278, 8.597], [8.455, 2.875, 10.028], [3.275, 3.771, 12.22], [7.364, 8.308, 6.375], [4.606, 0.354, 13.794], [2.105, 6.207, 7.946], [0.643, 4.151, 12.395], [8.967, 1.576, 6.109], [7.316, 4.041, 10.316], [4.511, 8.769, 7.652], [5.638, 8.97, 10.165], [7.072, 8.589, 7.959], [4.584, 9.181, 6.058], [9.908, 7.922, 12.955], [3.398, 10.012, 11.052], [1.116, 0.447, 8.408], [3.677, 1.414, 12.958], [8.209, 4.13, 6.8], [3.106, 8.949, 5.38], [4.756, 7.245, 15.277], [2.466, 6.096, 12.674], [8.073, 2.098, 11.432], [5.482, 10.074, 12.637], [8.014, 2.541, 7.032], [8.266, 6.064, 8.7], [8.476, 8.302, 12.248], [0.682, 6.831, 7.575], [0.907, 7.991, 6.496], [1.05, 10.003, 12.51], [4.759, 9.249, 11.484], [1.533, 2.036, 8.393], [0.407, 9.022, 13.658], [8.243, 2.182, 8.603], [1.434, 5.067, 10.165], [2.145, 10.183, 7.415], [6.48, 2.259, 6.624], [1.819, 9.643, 11.138], [10.131, 0.107, 7.845], [10.202, 5.732, 6.919], [5.494, 2.554, 11.554], [7.892, 6.78, 6.206], [8.597, 5.654, 7.15], [3.987, 2.076, 7.433], [8.492, 9.428, 5.968], [9.585, 5.795, 10.977], [2.101, 4.546, 12.981], [3.668, 6.325, 10.212], [9.989, 3.36, 10.096], [5.31, 1.259, 7.065], [0.48, 10.253, 5.409], [3.38, 2.067, 10.18], [3.064, 2.584, 8.631], [1.114, 10.378, 9.909], [4.3, 7.826, 12.148], [2.675, 5.5, 9.266], [3.023, 7.045, 11.521], [0.126, 4.574, 10.931], [1.555, 8.188, 14.409], [0.567, 7.726, 20.57], [2.438, 9.11, 22.594], [0.692, 2.497, 20.483], [9.316, 6.663, 20.268], [9.41, 5.203, 18.906], [9.436, 9.11, 22.592], [4.083, 9.086, 19.146], [2.482, 6.48, 20.31], [4.188, 8.783, 24.406], [7.105, 5.904, 15.304], [0.431, 4.345, 16.978], [9.583, 7.996, 18.624], [2.434, 1.137, 22.392], [4.041, 3.578, 18.276], [0.71, 5.234, 20.732], [4.237, 5.258, 20.731], [5.937, 3.858, 22.592], [2.49, 4.977, 18.862], [9.438, 3.862, 22.596], [5.804, 6.499, 20.278], [6.343, 5.26, 18.646], [4.187, 1.091, 24.346], [0.686, 6.343, 24.357], [4.189, 10.222, 22.876], [7.759, 2.512, 20.52], [7.688, 6.342, 24.352], [2.438, 3.861, 22.591], [7.497, 7.815, 19.99], [7.721, 0.027, 20.722], [4.18, 0.041, 20.766], [5.984, 1.201, 20.282], [0.69, 3.532, 24.406], [4.172, 7.798, 20.698], [5.937, 7.637, 23.982], [0.686, 10.224, 22.877], [7.79, 3.889, 19.064], [7.686, 3.532, 24.408], [0.675, -0.091, 20.624], [0.686, 8.785, 24.405], [9.435, 1.138, 22.396], [0.972, 9.602, 17.226], [6.329, 1.873, 16.61], [6.14, 2.493, 18.608], [9.392, 10.376, 18.793], [9.422, 1.308, 20.252], [0.678, 4.007, 19.07], [9.436, 7.638, 23.983], [9.438, 6.389, 22.398], [4.189, 6.341, 24.354], [5.937, 2.386, 23.982], [5.935, 1.137, 22.396], [0.687, 1.091, 24.349], [2.493, 1.469, 20.344], [7.685, 8.783, 24.407], [2.288, 8.021, 18.954], [5.935, 6.385, 22.399], [3.586, 9.822, 14.48], [9.437, 2.386, 23.982], [2.436, 7.639, 23.986], [0.38, 1.688, 16.227], [7.651, 5.281, 20.772], [0.688, 4.976, 22.883], [5.938, 9.108, 22.59], [4.188, 4.975, 22.881], [7.688, 1.09, 24.353], [5.868, 6.316, 16.952], [7.688, 4.973, 22.88], [2.436, 6.389, 22.401], [2.437, 2.386, 23.978], [7.688, 10.224, 22.879], [4.187, 3.532, 24.406], [7.405, 0.271, 17.073], [2.565, 0.105, 18.864], [2.256, 6.7, 16.396], [4.162, 2.516, 20.133], [5.069, 7.4, 18.442], [9.714, 4.116, 14.842], [2.164, 0.809, 16.877], [9.509, 2.672, 18.499], [8.309, 1.702, 15.043], [4.322, 2.017, 16.958], [2.154, 2.521, 18.319], [7.341, 8.093, 17.165], [2.04, 4.465, 14.592], [7.754, 9.217, 18.55], [4.664, 4.759, 16.779], [3.177, 8.203, 15.613], [9.481, 2.92, 16.192], [10.066, 9.886, 14.753], [0.677, 5.688, 15.507], [7.679, 3.446, 16.866], [8.054, 10.208, 14.811], [3.72, 9.251, 17.02], [6.11, 5.955, 13.652], [0.609, 9.096, 19.09], [5.949, 10.033, 18.998], [5.739, 0.969, 14.775]]}, "run_times": ["melt and quench of 2 cells with the learned potential PET-MAD, 64 runs (170 atoms): 2,126 to 9,686 s each on 4 vCPUs (AMD EPYC, Intel Xeon).", "r²SCAN relaxation, 126 runs (170 atoms): 477 to 2,727 s each on 16 vCPUs (AMD EPYC, Intel Xeon).", "HSE06 single point, 4 runs (170 atoms): 732 to 1,342 s each on 16 vCPUs (AMD EPYC, Intel Xeon)."]}